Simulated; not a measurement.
{"formula": "Ca3ZrTa3N8", "space_group": "R-3m", "property": "Bader charges", "method": {"name": "r²SCAN, with Bader's analysis of the density", "program": "our DFT code", "known_error": "In our tests on over 100 crystals, our DFT code's and VASP's mean charges of an element differed by 0.01 e in the median, and by about 0.3 e at most, in perchlorates, where our DFT code's match a calculation with all the electrons."}, "notes": ["Sites are numbered by element in the order of the structure's list, and are given only where an element's atoms differ by 0.05 e or more.", "A Bader charge is not an oxidation state: in a salt it's usually smaller, and in an alloy it also counts how the atoms share the space.", "Our own script averages the atoms' charges, and gives any maximum of the density on a bond between two like atoms of a non-metal or metalloid to those atoms.", "Electrons between the atoms, as in an electride, count as an atom's unless the density has a maximum there.", "The values leave out spin–orbit coupling."], "structure": {"cell": {"a": 6.319, "c": 16.807}, "sites": [["Ca", "9d", 0.5, 0, 0.5], ["Zr", "3a", 0, 0, 0], ["Ta", "9e", 0.5, 0, 0], ["N", "6c", 0, 0, 0.2623], ["N", "18h", 0.1621, 0.8379, 0.6001]], "relaxed_in": "r²SCAN", "starting_structure": "a calculated one from the Alexandria database"}, "values": {"mean_charges_e": {"Ca": 1.43, "Zr": 2.28, "Ta": 2.5, "N": -1.76}, "charges_of_unlike_sites_e": {"N1": -1.82, "N2": -1.74}, "mean_basin_volumes_Å3": {"Ca": 11.8, "Zr": 10.2, "Ta": 10.3, "N": 14.7}}, "ground_state": {"method": "r²SCAN", "program": "our DFT code", "energy_above_hull_meV_per_atom": 64, "magnetic_order": "none"}, "run_times": {"this_property": ["Our DFT code, r²SCAN single point with Bader charges (15 atoms, 448 k-points): 32 s on 4 vCPUs (AMD EPYC)."]}}